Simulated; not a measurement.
{"reaction": "Nb(NtBu)(NEt2)3 → Nb(NtBu)(NEt2)2 + NEt2", "what": "Loss of NEt2 from (tert-butylimido)tris(diethylamido)niobium (TBTDEN) as a radical, in the gas", "ligands": {"NtBu": "tert-butylimido", "NEt2": "diethylamido"}, "about": "Each species is calculated as one uncharged molecule in vacuum, in its lowest form found, whatever its form in a real solid, liquid or vapour. Molecules are chosen to fill series, and some have never been made.", "series": ["Loss of NEt2 from M(NtBu)(NEt2)3 as a radical, in the gas", "Loss of X from Nb(NtBu)X3 as a radical, in the gas"], "method": {"program": "The DFT code, in Gaussian basis sets, with all electrons and scalar relativity (X2C).", "structures": "Shapes, conformers and spins were searched with the learned potential OrbMol-v2. The lowest few of each spin were then relaxed in PBE0-D3(BJ), which also gave the harmonic vibrations. That used x2c-TZVPPall on C and H, and the energies' basis on other atoms.", "energies": "Single points on those structures, each with a search for lower electronic states, in x2c-TZVPPall (quadruple zeta from K on) with added diffuse functions, and with no counterpoise correction. Open shells are unrestricted, and so is a singlet where that lowers it. Each species has the spin that is lowest in ωB97M-V, which is the main method. ωB97M(2) is a double hybrid. Its second-order term can fail badly for a partly filled d shell, above all in the first row.", "thermal_terms": "An ideal gas at 1 bar, of rigid rotors with PBE0-D3(BJ)'s unscaled harmonic vibrations. The entropy of modes under about 100 cm⁻¹ is damped by Grimme's formula. Only one conformer counts, so entropies and free energies of floppy molecules are rough. All the methods share these terms, and the spin–orbit shift.", "charges_and_bond_orders": "Intrinsic charges and spin populations come from the DFT code's own form of intrinsic atomic orbitals, and bond orders are Wiberg–Mayer indices in similar orbitals.", "spin_orbit_coupling": "Its shift is that of self-consistent two-component PBE0, in a triple-zeta basis with spin–orbit core potentials on heavy atoms. A light degenerate radical has its first-order lowering instead, and a free F, Cl or Br atom has its hydride's shift plus that lowering (an atom's from the DFT code's built-in PBE atom)."}, "check_against_measurements": "This reaction counts as unchecked, as the check had too few cases like it. On 30 measured transition metals' bond enthalpies (nearly all to F, Cl or methyl, and none of them to Zr or Hf), ωB97M-V is off by a mean of 18 kJ/mol (4.8%), and passes the marks that were set beforehand.", "check_of_the_search": "Of 139 random reactions that were searched again, with 2.5 times the effort and other random starts, 0 of 263 species and 2 of 32 saddles came out over 4 kJ/mol lower. The largest fall in a barrier was 41 kJ/mol (13%). The reaction enthalpies moved by a mean of 0.1 kJ/mol (0.04%). That leaves out 1 whose repeat hadn't ended.", "products_less_reactants": {"enthalpy_at_298_K_kJ_per_mol": {"ωB97M-V": 344.3, "PBE0-D3(BJ)": 336.4, "r²SCAN-D4": 322.4, "ωB97M(2)": 353.9}, "agreement": "The 4 values agree on its sign. They span 32 kJ/mol, or 9% of ωB97M-V's.", "its_parts_kJ_per_mol": {"ωB97M-V electronic energy": 356.2, "spin–orbit shift": -0.1, "PBE0-D3(BJ) zero-point energy": -13.0, "heating to 298 K": 1.2}, "PBE0-D3(BJ)_entropy_at_298_K_J_per_mol_K": 212, "ωB97M-V_Gibbs_energy_at_1_bar_kJ_per_mol": {"298 K": 281, "500 K": 237, "700 K": 192}, "D3(BJ)_dispersion's_part_of_PBE0's_value_kJ_per_mol": 38.5}, "the_broken_bond_in_PBE0-D3(BJ)": {"ligand": "NEt2", "distances_Å": {"Nb–N": 2.01}, "bond_order": 0.89, "relaxed_force_constant_N_per_m": 281, "ligand's_intrinsic_charge_e": -0.34, "ligand's_Bader_charge_e": -0.54, "electronic_energy_to_part_the_unrelaxed_fragments_kJ_per_mol": 385, "their_relaxation_afterwards_kJ_per_mol": {"the rest": -24, "the ligand": -12}}, "ceilings_on_the_rate": {"method": "A rough ceiling, as no path was searched: the equilibrium constant, times the rate at which the two products would rejoin if every collision of hard spheres 5 Å across did so, and at most kT/h. A barrier to rejoining, a change of spin or the need to line up makes the real rate lower, perhaps by powers of ten. It's the forward rate alone, in the high-pressure limit, so a small molecule at a reactor's pressure can be far slower, and a surface far faster. The rates aren't checked against measurements, and an error of 10 kJ/mol changes one 8-fold at 300 °C. The methods share their entropies, whose error can be tenfold too, and isn't in the spread.", "200 °C": {"log10_of_the_rate_per_s": {"ωB97M-V": -17.1, "PBE0-D3(BJ)": -16.2, "r²SCAN-D4": -14.6, "ωB97M(2)": -18.1}, "spread_across_methods_in_powers_of_ten": 3.5, "in_ωB97M-V": {"set_by": "the products' parting", "ΔH_kJ_per_mol": 343, "log10_of_the_prefactor_of_exp(−ΔH/RT)_per_s": 20.8}}, "300 °C": {"log10_of_the_rate_per_s": {"ωB97M-V": -10.4, "PBE0-D3(BJ)": -9.7, "r²SCAN-D4": -8.4, "ωB97M(2)": -11.3}, "spread_across_methods_in_powers_of_ten": 2.9, "in_ωB97M-V": {"set_by": "the products' parting", "ΔH_kJ_per_mol": 342, "log10_of_the_prefactor_of_exp(−ΔH/RT)_per_s": 20.7}}, "400 °C": {"log10_of_the_rate_per_s": {"ωB97M-V": -5.8, "PBE0-D3(BJ)": -5.1, "r²SCAN-D4": -4.1, "ωB97M(2)": -6.5}, "spread_across_methods_in_powers_of_ten": 2.4, "in_ωB97M-V": {"set_by": "the products' parting", "ΔH_kJ_per_mol": 340, "log10_of_the_prefactor_of_exp(−ΔH/RT)_per_s": 20.6}}}, "species": [{"species": "Nb(NtBu)(NEt2)3", "name": "(tert-butylimido)tris(diethylamido)niobium (TBTDEN)", "formula": "C16H39N4Nb", "spin": "singlet", "starts_relaxed": {"by the learned potential": 84, "by DFT, until clearly higher": 2}, "in_PBE0-D3(BJ)": {"bonds_to_the_centre": [{"ligand": "NtBu", "count": 1, "distances_Å": {"Nb–N": 1.756}, "bond_order": 2.06, "relaxed_force_constant_N_per_m": 684, "ligand's_intrinsic_charge_e": -0.38}, {"ligand": "NEt2", "count": 2, "distances_Å": {"Nb–N": 2.01}, "bond_order": 0.89, "relaxed_force_constant_N_per_m": 281, "ligand's_intrinsic_charge_e": -0.34}, {"ligand": "NEt2", "count": 1, "distances_Å": {"Nb–N": 1.999}, "bond_order": 0.92, "relaxed_force_constant_N_per_m": 300, "ligand's_intrinsic_charge_e": -0.31}], "angles_degrees": {"N–Nb–N": [107, 109, 111, 112]}, "centre's_charge_e": {"intrinsic": 1.34, "Bader": 2.4}, "dipole_moment_D": 1.06, "highest_filled_level_eV": -5.56, "orbital_gap_eV": 5.3, "zero_point_energy_kJ_per_mol": 1424.1, "entropy_at_298_K_J_per_mol_K": 792, "strongest_harmonic_infrared_bands_[cm⁻¹,km/mol]": [[1042, 164], [1317, 358], [3047, 241], [3122, 174], [3131, 310]], "atoms_Å": "Nb 0.000 0.000 0.000; C -3.038 -0.442 -2.545; C -1.797 -1.298 -2.291; C -2.213 -2.700 -1.848; C -0.970 -1.385 -3.575; N -1.001 -0.699 -1.261; H -3.644 -0.365 -1.641; H -2.750 0.565 -2.849; H -3.653 -0.880 -3.335; H -2.800 -2.650 -0.929; H -1.331 -3.312 -1.654; H -2.815 -3.189 -2.618; H -0.642 -0.390 -3.880; H -1.559 -1.821 -4.385; H -0.085 -2.003 -3.419; C -3.060 -0.617 1.594; C -1.850 -1.315 2.183; N -0.602 -0.693 1.788; C 0.426 -0.762 2.806; C 0.957 -2.163 3.068; H -3.014 -0.627 0.505; H -3.099 0.424 1.920; H -3.983 -1.114 1.903; H -1.874 -2.378 1.906; H -1.924 -1.285 3.279; H 0.044 -0.331 3.745; H 1.271 -0.124 2.514; H 1.378 -2.579 2.151; H 0.161 -2.827 3.409; H 1.736 -2.149 3.833; C -2.407 3.020 -0.733; C -0.962 2.733 -1.111; N -0.234 1.984 -0.106; C 0.141 2.742 1.072; C 1.229 3.780 0.836; H -2.945 2.084 -0.570; H -2.478 3.615 0.179; H -2.911 3.574 -1.529; H -0.941 2.158 -2.038; H -0.447 3.678 -1.328; H -0.738 3.230 1.518; H 0.487 2.041 1.844; H 0.905 4.547 0.131; H 2.128 3.313 0.430; H 1.490 4.281 1.770; C 3.725 1.109 -0.741; C 2.913 0.281 0.243; N 1.888 -0.544 -0.366; C 2.371 -1.565 -1.273; C 3.242 -2.623 -0.612; H 3.062 1.724 -1.353; H 4.316 0.479 -1.406; H 4.417 1.766 -0.209; H 3.589 -0.327 0.861; H 2.430 0.971 0.948; H 1.499 -2.046 -1.715; H 2.927 -1.114 -2.107; H 4.164 -2.203 -0.206; H 2.704 -3.109 0.204; H 3.523 -3.387 -1.340"}}, {"species": "Nb(NtBu)(NEt2)2", "name": "(tert-butylimido)bis(diethylamido)niobium", "formula": "C12H29N3Nb", "spin": "doublet", "⟨S²⟩_in_ωB97M-V": 0.756, "starts_relaxed": {"by the learned potential": 60, "by DFT, until clearly higher": 2}, "in_PBE0-D3(BJ)": {"bonds_to_the_centre": [{"ligand": "NtBu", "count": 1, "distances_Å": {"Nb–N": 1.757}, "bond_order": 2.07, "relaxed_force_constant_N_per_m": 675, "ligand's_intrinsic_charge_e": -0.4}, {"ligand": "NEt2", "count": 1, "distances_Å": {"Nb–N": 1.993}, "bond_order": 0.95, "relaxed_force_constant_N_per_m": 278, "ligand's_intrinsic_charge_e": -0.3}, {"ligand": "NEt2", "count": 1, "distances_Å": {"Nb–N": 2.004}, "bond_order": 0.96, "relaxed_force_constant_N_per_m": 293, "ligand's_intrinsic_charge_e": -0.31}], "angles_degrees": {"N–Nb–N": [112, 116, 129]}, "centre's_charge_e": {"intrinsic": 1.01, "Bader": 1.9}, "centre's_intrinsic_spin_population": 1.13, "dipole_moment_D": 2.13, "highest_filled_level_eV": -4.69, "orbital_gap_eV": 3.53, "zero_point_energy_kJ_per_mol": 1058.6, "entropy_at_298_K_J_per_mol_K": 666, "strongest_harmonic_infrared_bands_[cm⁻¹,km/mol]": [[1309, 365], [3003, 134], [3042, 102], [3050, 100], [3128, 252]], "atoms_Å": "Nb 0.000 0.000 0.000; C 3.286 -2.268 0.233; C 1.954 -2.472 -0.487; C 2.197 -2.584 -1.993; C 1.278 -3.745 0.020; N 1.096 -1.355 -0.220; H 3.129 -2.204 1.311; H 3.967 -3.099 0.031; H 3.757 -1.342 -0.100; H 1.254 -2.741 -2.518; H 2.654 -1.667 -2.370; H 2.862 -3.421 -2.220; H 1.102 -3.679 1.095; H 0.316 -3.884 -0.475; H 1.902 -4.620 -0.178; C -2.598 1.566 2.327; C -1.173 1.752 1.829; N -0.336 0.569 1.881; C -0.008 0.142 3.219; C 1.011 -0.973 3.243; H -3.097 0.763 1.780; H -3.175 2.484 2.198; H -2.616 1.310 3.387; H -1.212 2.114 0.785; H -0.689 2.572 2.380; H 0.378 1.005 3.784; H -0.913 -0.186 3.748; H 1.229 -1.266 4.272; H 1.940 -0.658 2.765; H 0.642 -1.846 2.703; C -2.056 2.599 -2.194; C -2.284 1.200 -1.643; N -1.086 0.377 -1.641; C -0.832 -0.256 -2.929; C -1.634 -1.531 -3.134; H -2.987 3.169 -2.211; H -1.665 2.564 -3.212; H -1.330 3.139 -1.582; H -2.680 1.276 -0.624; H -3.075 0.703 -2.219; H -1.050 0.454 -3.738; H 0.232 -0.485 -3.006; H -2.708 -1.349 -3.059; H -1.363 -2.265 -2.373; H -1.435 -1.961 -4.118"}}, {"species": "NEt2", "name": "diethylaminyl radical", "formula": "C4H10N", "smiles": "CC[N]CC", "spin": "doublet", "⟨S²⟩_in_ωB97M-V": 0.754}], "run_times": ["search over shapes, conformers and spins, with the learned potential OrbMol-v2, 3 runs (15 to 60 atoms): 29 to 2,487 s each on 4 vCPUs (AMD EPYC).", "PBE0-D3(BJ) relaxations and vibrations, in the DFT code (60 atoms): 1,360 s on 32 vCPUs (AMD EPYC).", "single points in four functionals, with PBE0's charges and bond orders, in the DFT code (60 atoms): 698 s on 32 vCPUs (Intel Xeon).", "PBE0-D3(BJ) relaxations and vibrations, in the DFT code (45 atoms): 5,622 s on 16 vCPUs (AMD EPYC).", "single points in four functionals, with PBE0's charges and bond orders, in the DFT code (45 atoms): 642 s on 16 vCPUs (AMD EPYC).", "PBE0-D3(BJ) relaxations and vibrations, in the DFT code (15 atoms): 48 s on 4 vCPUs (AMD EPYC).", "single points in four functionals, with PBE0's charges and bond orders, in the DFT code (15 atoms): 64 s on 4 vCPUs (AMD EPYC).", "PBE0 single points without and with spin–orbit coupling, in the DFT code, 2 runs (45 to 60 atoms): 82 to 404 s each on 16 vCPUs (AMD EPYC).", "PBE0 single points without and with spin–orbit coupling, in the DFT code (15 atoms): 57 s on 4 vCPUs (AMD EPYC).", "PBE0-D3(BJ) single points of the two unrelaxed fragments, in the DFT code (45 atoms): 33 s on 16 vCPUs (AMD EPYC)."]}